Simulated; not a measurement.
{"molecule": "Y(OMe)", "what": "How methoxoyttrium ionises, takes up an electron and breaks into ions, in the gas", "formula": "CH3OY", "ligands": {"OMe": "methoxo"}, "about": "Each species is calculated as one molecule in vacuum, in its lowest form found. Molecules are chosen to fill series, and some have never been made.", "series": ["The ions of M(OMe), in the gas", "The ions of YX, in the gas", "The ions of Y(OMe)ₙ, in the gas", "Ions by the loss of OMe from M(OMe), in the gas", "Ions by the loss of X from YX, in the gas", "Ions by the loss of OMe from Y(OMe)ₙ, in the gas"], "method": {"program": "PySCF 2.15.1, with density fitting. Our own code converges most of its orbitals, by direct minimisation, moves the atoms, and does some of its sums in a faster order.", "structures": "Relaxed in ωB97X-D3(BJ) and def2-TZVP (def2-SVP on C and H past 12 atoms), with core potentials beyond Kr, and with diffuse s and p functions for an anion. Differences of its forces gave the harmonic vibrations. Hirshfeld's charges and spins rest on spherical, spin-restricted Hartree–Fock atoms in their ground configurations, with fractional fillings.", "search": "A neutral's shapes, conformers and spins were searched with the learned potential OrbMol-v2, and then with DFT. Each ion was relaxed in its likely spins, first in def2-SVP, from the neutral's structure, from forms that the potential proposed and, with up to 8 atoms, from stretched and bent ones. It's the lowest form that any start reached, even if its bonds changed. Other isomers weren't searched for, and may lie lower.", "energies": "Differences of single points on those structures, with all electrons and scalar relativity (X2C), in x2c-TZVPPall with diffuse s, p and d functions (on H, x2c-TZVPall with a diffuse s). Each electronic state is the lowest found in ωB97X-D3(BJ), and the other methods start from it. Open shells are unrestricted, and so is a singlet where that was found to lower it. The main method is ωB97M-V, whose VV10 term is added after convergence, and B2GP-PLYP is a double hybrid. Each species has the spin that is lowest in ωB97M-V, unless all three other functionals put another lower. PBE0, and r²SCAN more so, tend to spread a hole or an extra electron too widely, which makes such ions too stable. An anion counts only if it holds its electron, in ωB97M-V and at its own structure, since the energy of one that doesn't depends on the basis.", "CCSD(T)": "On BHandHLYP's determinant of the same state, in x2c-QZVPPall with diffuse s to f functions (on H, x2c-TZVPPall with diffuse s and p). The empty orbitals are cut to the natural ones with fillings over about 10⁻⁴, and MP2 adds the rest. The valence is correlated, with the outer core of groups 1 to 12 and the filled d shell of groups 13 and 14. It isn't extrapolated to a complete basis.", "shared_terms": "Every method's value includes the same spin–orbit shift, from two-component X2C with Boettger's screening, in a split-valence basis, with 30% exact and 70% non-collinear Slater exchange, whose spin part is scaled where a transition metal's spin would otherwise change. In tests that scaling itself lowered a state by up to 0.14 eV (2% of an ionisation energy), and which states had it isn't recorded. The shift can also miss much of a degenerate level's lowering, which matters most in small radicals of heavy metals. Adiabatic values and thresholds are for 0 K, with the same unscaled zero-point energies. Vertical ones have none. An affinity is positive where the anion lies below the neutral.", "neutrals_whose_search_was_refined_in_PBE0-D3(BJ)_in_dft": ["OCH3"]}, "checks_against_measurements": ["On 24 measured vertical ionisation energies of transition metals' compounds (d⁰ and d¹⁰ halides and oxides, metallocenes and two carbonyls), ωB97M-V is off by a mean of 0.22 eV (2.3%), which passes the limit of 5% that was set beforehand, as do its trends. It had no case like this one, so this counts as unchecked.", "On 23 measured adiabatic ionisation energies of transition metals' compounds (small oxides, carbonyls, Cp compounds and three monofluorides), ωB97M-V is off by a mean of 0.22 eV (2.9%), which passes the limit of 5% that was set beforehand, as do its trends. It had no case like this one, so this counts as unchecked.", "On 16 measured thresholds of dissociative ionisation (of halomethanes, three hydrides and three carbonyls), ωB97M-V is off by a mean of 0.25 eV (2.1%), which passes the limit of 3% that was set beforehand, as do its trends. It had no case like this one, so this counts as unchecked.", "Vertical affinities and the other thresholds have no check of their own."], "check_of_the_search": "120 of these molecules, of up to 25 atoms, were drawn at random and calculated again from other starts, with twice the search. Of 63 main-group ones, 59 kept their ionisation energies and adiabatic affinity within 0.05 eV (about 0.5% of an ionisation energy), and in 1 a value changed by over 0.2 eV or only one search found the ion. Of 57 with a transition metal, 54 kept their ionisation energies and adiabatic affinity within 0.05 eV (about 0.5% of an ionisation energy), and in none a value changed by over 0.2 eV or only one search found the ion.", "check_in_a_second_code": "Psi4 1.11 repeated ωB97M-V's single points for 56 small molecules drawn at random, from its own first guess and with no search for the electronic state. Of 99 adiabatic ionisation energies and affinities, 88 agree within 0.02 eV (about 0.2% of an ionisation energy, or 1% of an affinity), and 9 differ by over 0.1 eV. In 8 of those Psi4's total energies are the higher, as they would be if it stopped in a higher state. The median difference is 0.3 meV. ", "doubts": ["One determinant may give only part of the spin–orbit lowering of the free Y, so thresholds that produce it may be too high.", "Some of these results are doubtful; see the notes after them."], "ionisation": {"vertical_ionisation_energy": {"eV": {"ωB97M-V": 6.09, "PBE0-D3(BJ)": 5.89, "r²SCAN-D4": 5.67, "B2GP-PLYP-D3(BJ)": 5.98, "CCSD(T)": 6.13}, "agreement": "They agree on its sign, and span 0.46 eV (8% of ωB97M-V's).", "of_which_eV": {"spin–orbit": 0.0}}, "adiabatic_ionisation_energy": {"eV": {"ωB97M-V": 6.05, "PBE0-D3(BJ)": 5.83, "r²SCAN-D4": 5.66, "B2GP-PLYP-D3(BJ)": 5.94, "CCSD(T)": 6.08}, "agreement": "They agree on its sign, and span 0.42 eV (7% of ωB97M-V's).", "of_which_eV": {"zero-point": 0.02, "spin–orbit": 0.0}}, "the_ion's_relaxation_from_the_neutral's_structure_in_ωB97M-V_eV": -0.06, "the_orbital_that_is_emptied_in_ωB97M-V": {"percent_on": {"Y 5s": 88, "Y 4d": 6, "beyond the free atoms' filled and partly filled shells": 5}, "rms_radius_Å": 2.2, "without_that_electron_it_is_a": "doublet"}}, "attachment": {"notes": ["At the neutral's structure, Y(OMe)⁻ isn't bound in these calculations, so no vertical affinity is given.", "The lowest form found of Y(OMe)⁻ doesn't hold its electron in ωB97M-V."]}, "breaking": {"a_threshold_is": "The least energy that an electron has to bring, for two parts at rest in their lowest forms. An ion can appear later than that, since no barrier or rate of breaking is calculated, and attachment happens only at the molecule's resonances, which aren't calculated either. A negative threshold means that the step gives out energy. To break a bond into neutrals or an ion pair, an electron usually has to excite the molecule first, which can take several eV more than the energy given. Only the breaks that are listed were calculated, and another, such as one within a ligand or the loss of H2 or HX, may need less.", "breaks": [{"parts": [{"species": "Y", "name": "yttrium atom", "spins": {"Y": "doublet", "Y⁺": "singlet"}, "in_ωB97M-V_eV": {"adiabatic ionisation energy": 6.17}, "notes": ["The lowest form found of Y⁻ doesn't hold its electron in ωB97M-V."]}, {"species": "OCH3", "name": "methoxy radical", "spins": {"OCH3": "doublet", "OCH3⁺": "singlet", "OCH3⁻": "singlet"}, "in_ωB97M-V_eV": {"adiabatic ionisation energy, to OCH3⁺ (rearranged)": 7.17, "adiabatic electron affinity": 1.46}, "notes": ["OCH3⁺ has 1 stretched or broken C–H bond (1.89 Å) and 1 new O–H contact at a bonding distance (0.98 Å).", "In the search's def2-SVP, the lowest form with the neutral's bonds is a triplet 3.5 eV higher, which may not be a minimum."]}], "thresholds": [{"bond dissociation energy at 0 K": "Y(OMe) → Y + OCH3", "eV": {"ωB97M-V": 5.06, "PBE0-D3(BJ)": 4.93, "r²SCAN-D4": 4.75, "B2GP-PLYP-D3(BJ)": 5.27, "CCSD(T)": 5.31}, "agreement": "They agree on its sign, and span 0.56 eV (11% of ωB97M-V's).", "of_which_eV": {"zero-point": -0.12, "spin–orbit": -0.04}}, {"dissociative ionisation": "e⁻ + Y(OMe) → Y⁺ + OCH3 + 2 e⁻", "eV": {"ωB97M-V": 11.23, "PBE0-D3(BJ)": 11.18, "r²SCAN-D4": 10.91, "B2GP-PLYP-D3(BJ)": 11.39, "CCSD(T)": 11.43}, "agreement": "They agree on its sign, and span 0.52 eV (5% of ωB97M-V's).", "of_which_eV": {"zero-point": -0.12, "spin–orbit": -0.01}, "dissociation_energy_of_Y(OMe)⁺_into_these_in_ωB97M-V_eV": 5.18}, {"dissociative ionisation": "e⁻ + Y(OMe) → Y + OCH3⁺ (rearranged) + 2 e⁻", "eV": {"ωB97M-V": 12.24, "PBE0-D3(BJ)": 12.3, "r²SCAN-D4": 12.19, "B2GP-PLYP-D3(BJ)": 12.44, "CCSD(T)": 12.46}, "agreement": "They agree on its sign, and span 0.27 eV (2% of ωB97M-V's).", "of_which_eV": {"zero-point": -0.01, "spin–orbit": -0.04}, "dissociation_energy_of_Y(OMe)⁺_into_these_in_ωB97M-V_eV": 6.19}, {"dissociative attachment": "e⁻ + Y(OMe) → Y + OCH3⁻", "eV": {"ωB97M-V": 3.6, "PBE0-D3(BJ)": 3.56, "r²SCAN-D4": 3.36, "B2GP-PLYP-D3(BJ)": 3.77, "CCSD(T)": 3.77}, "agreement": "They agree on its sign, and span 0.41 eV (11% of ωB97M-V's).", "of_which_eV": {"zero-point": -0.15, "spin–orbit": -0.04}}, {"ion pair": "e⁻ + Y(OMe) → Y⁺ + OCH3⁻ + e⁻", "eV": {"ωB97M-V": 9.77, "PBE0-D3(BJ)": 9.81, "r²SCAN-D4": 9.53, "B2GP-PLYP-D3(BJ)": 9.89, "CCSD(T)": 9.88}, "agreement": "They agree on its sign, and span 0.36 eV (4% of ωB97M-V's).", "of_which_eV": {"zero-point": -0.15, "spin–orbit": -0.01}}]}], "notes": ["In ωB97M-V the lowest dissociative ionisation here is e⁻ + Y(OMe) → Y⁺ + OCH3 + 2 e⁻, at 11.23 eV. It's the lowest in the other methods too."]}, "structures": [{"species": "Y(OMe)", "spin": "singlet", "spins_relaxed": ["singlet", "triplet"], "starts_relaxed": {"by the learned potential": 50, "by DFT": 10}, "in_ωB97X-D3(BJ)": {"parts": [{"part": "Y", "count": 1, "Hirshfeld_charge_e": 0.27}, {"part": "OMe", "count": 1, "distances_Å": {"Y–O": 1.944}, "Hirshfeld_charge_e": -0.27}], "zero_point_energy_eV": 1.121, "harmonic_wavenumbers_cm⁻¹": "125 138 498 1184 1186 1212 1486 1505 1505 3034 3106 3106", "atoms_Å": "Y 0.000 0.000 0.000; C 1.878 -1.553 2.291; O 1.090 -0.903 1.332; H 1.249 -1.950 3.095; H 2.425 -2.384 1.834; H 2.601 -0.856 2.726"}}, {"species": "Y(OMe)⁺", "spin": "doublet", "⟨S²⟩_in_ωB97M-V": 0.75, "starts_relaxed": {"by the learned potential": 14, "by DFT": 3}, "in_ωB97X-D3(BJ)": {"parts": [{"part": "Y", "count": 1, "Hirshfeld_charge_e": 1.12, "Hirshfeld_spin": 0.98}, {"part": "OMe", "count": 1, "distances_Å": {"Y–O": 1.886}, "Hirshfeld_charge_e": -0.12, "Hirshfeld_spin": 0.02}], "zero_point_energy_eV": 1.136, "harmonic_wavenumbers_cm⁻¹": "165 178 545 1170 1178 1180 1486 1499 1499 3080 3174 3174", "atoms_Å": "Y 0.000 0.000 0.000; C 1.851 -1.533 2.279; O 1.052 -0.874 1.298; H 1.202 -1.914 3.068; H 2.385 -2.358 1.806; H 2.563 -0.820 2.695"}}], "notes_on_the_results": {"doubts": ["The methods disagree on the spin of Y⁺: the triplet is lower in PBE0-D3(BJ) and r²SCAN-D4, by up to 0.10 eV. The relaxed Y⁺ is taken as the singlet in every method.", "In ωB97M-V, Y⁺ is a mixture of spins (⟨S²⟩ is 0.51, against 0.00 for a pure singlet), and no energy is corrected for that."]}, "run_times": ["search over shapes, conformers and spins, with the learned potential OrbMol-v2 (6 atoms): 24 s on 4 vCPUs (AMD EPYC).", "ωB97X-D3(BJ) relaxations of a neutral species, with its vibrations, and its single points in four functionals and with spin–orbit coupling, and its ions at that structure, its Hartree–Fock orbitals and its dipole in small fields, in PySCF, 3 runs (1 to 6 atoms): 64 to 316 s each on 4 vCPUs (AMD EPYC).", "CCSD(T) in a quadruple-zeta basis, in PySCF, 2 runs (6 atoms): 108 to 126 s each on 8 vCPUs (AMD EPYC).", "search over the ions' shapes, conformers and spins, with the learned potential OrbMol-v2, 2 runs (5 to 6 atoms): 17 to 34 s each on 4 vCPUs (AMD EPYC).", "ωB97X-D3(BJ) relaxations of a cation, with its vibrations, and its single points in four functionals and with spin–orbit coupling, in PySCF, 3 runs (1 to 6 atoms): 52 to 254 s each on 4 vCPUs (AMD EPYC, Intel Xeon).", "ωB97X-D3(BJ) relaxations of an anion, in PySCF, 2 runs (1 to 6 atoms): 60 to 372 s each on 4 vCPUs (AMD EPYC).", "CCSD(T) in a quadruple-zeta basis, in PySCF, 5 runs (1 to 5 atoms): 11 to 30 s each on 4 vCPUs (AMD EPYC).", "ωB97X-D3(BJ) relaxations of an anion, with its vibrations, and its single points in four functionals and with spin–orbit coupling, in PySCF (5 atoms): 70 s on 4 vCPUs (AMD EPYC)."]}